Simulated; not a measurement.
{"formula": "ErBiCl6", "space_group": "C2", "property": "electric field gradients and quadrupole couplings", "method": {"name": "r²SCAN+rVV10", "program": "our DFT code", "known_error": "In our tests on 74 crystals, 83 quadrupole couplings of various elements lay typically 10% from the measured ones, and within 25% four times in five, though small ones can be far off."}, "notes": ["The gradients are for atoms at rest. Vzz is the tensor's principal value of largest size. A coupling is the size of eQVzz/h, for the isotope's tabulated quadrupole moment Q (Stone, IAEA, INDC(NDS)-0833, 2021, and for Bi arXiv:2503.19488). A site's number counts its element's sites in the structure's order. The gradients are calculated with harder PAW data than usual, which can change the gradients at elements other than Bi by about a tenth.", "Spin–orbit coupling is left out, which can move the gradients at and beside Bi. In our tests it moved some heavy elements' by next to nothing, and Bi's in Bi₂Se₃ by over half.", "Any hyperfine field from the 4f moments of Er is left out.", "The remaining notes are on the crystal's structure and ground state.", "Er is calculated as trivalent, with its 4f electrons held in the core, so their moment and levels are left out. Its PAW file is pslibrary's, regenerated with an added f projector that was set by agreement with VASP.", "Without spin–orbit coupling, the gap in r²SCAN+rVV10 of a compound of Pb, Bi or Po can be far wider than the real one, as it is in PbTe and Bi₂Te₃.", "With spin–orbit coupling a gap in r²SCAN+rVV10 is usually too narrow, so it needn't be nearer the real one than the gap without.", "The ground state's values with spin–orbit coupling are our DFT code's without it, plus the changes that VASP finds in r²SCAN, since our DFT code can't add it with our PAW files that hold 4f electrons in the core."], "caution": "The crystal's structure or ground state is in some doubt; see the notes after the results.", "structure": {"cell": {"a": 6.86, "b": 11.86, "c": 6.317, "beta": 111.05}, "sites": [["Er", "2a", 0, 0, 0], ["Bi", "2a", 0, 0.6677, 0], ["Cl", "4c", 0.2272, 0.8398, 0.2553], ["Cl", "4c", 0.2347, 0.0058, 0.7534], ["Cl", "4c", 0.2493, 0.155, 0.2495]], "relaxed_in": "r²SCAN+rVV10", "starting_structure": "a calculated one from the Open Quantum Materials Database"}, "values": {"sites": {"Er": {"Vzz_1e21_V_per_m2": null}, "Bi": {"Vzz_1e21_V_per_m2": 3.8, "asymmetry": 0.42, "Vzz_axis": "at 51° to its shortest bond (to Cl)", "isotope": "209Bi", "quadrupole_coupling_size_MHz": 38.7, "highest_NQR_line_MHz": 6.37}, "Cl1": {"Vzz_1e21_V_per_m2": 8.08, "asymmetry": 0.77, "isotope": "35Cl", "quadrupole_coupling_size_MHz": 16.0, "highest_NQR_line_MHz": 8.73}, "Cl2": {"Vzz_1e21_V_per_m2": 7.96, "asymmetry": 0.77, "isotope": "35Cl", "quadrupole_coupling_size_MHz": 15.7, "highest_NQR_line_MHz": 8.59}, "Cl3": {"Vzz_1e21_V_per_m2": 8.0, "asymmetry": 0.77, "isotope": "35Cl", "quadrupole_coupling_size_MHz": 15.8, "highest_NQR_line_MHz": 8.64}}}, "ground_state": {"method": "r²SCAN+rVV10", "program": "our DFT code", "energy_above_hull_meV_per_atom": 18, "magnetic_order_without_4f_moments": "none"}, "notes_on_the_results": {"notes": ["In 10²¹ V/m², Vzz comes out as +2.99 (asymmetry 0.07) at Er. That isn't given as a value, since the 4f electrons are frozen as a round shell, which leaves out their own gradient.", "By Löwdin's projections, Bi's p orbital along the axis of Vzz holds 0.58 electrons, and the two across it 0.60 each on average. These counts move charge from anions to cations, so they compare only between sites with like neighbours, and to about 0.03 electron. In our tests an imbalance of under 0.2 electron followed the gradient poorly.", "The remaining notes are on the crystal's structure and ground state.", "The ground state's band edges weren't searched for again with spin–orbit coupling, so its gap with that may be too wide."]}, "run_times": {"this_property": ["Our DFT code, r²SCAN+rVV10 single point with electric field gradients (8 atoms, 180 k-points, 800 eV cutoff): 1.7 min on 4 vCPUs (Intel Xeon).", "Our DFT code, r²SCAN+rVV10 single point (8 atoms, 180 k-points): 54 s on 4 vCPUs (Intel Xeon).", "Together these used 10 vCPU-minutes."]}}